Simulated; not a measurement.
{"formula": "Ba2ZnRuO6", "space_group": "Fm-3m", "property": "relaxed structure and formation energy", "method": {"name": "r²SCAN", "program": "dft", "known_error": "On oxides and halides in our tests, it missed measured formation enthalpies by 0.07 eV per atom and volumes by 1% on average. Its competing phases and elements may have used one too. Put on one zero, their energies agreed within 0.13 meV per atom in nine of ten, but about one magnetic run in fifty ended in another state."}, "notes": ["A learned potential took the relaxation's first steps, and DFT finished it. No distortion of lower symmetry was looked for, except any that an order of spins or orbitals brings, so the crystal may be unstable against one.", "The hull is built from a list of measured and predicted phases of these elements, in the same method. Most of those were relaxed by a learned potential and then loosely by DFT, which in a few left the potential's cell as it was.", "In our tests the cohesive energies of 22 transition metals missed by 0.4 eV per atom on average, and a compound carries its elements' errors in proportion.", "The states at the Fermi level are averaged over about 0.1 eV.", "The formation energy is relative to bcc Ba, hcp Zn, hcp Ru and O₂ molecules.", "Our list of phases has no other structure of this formula, so none was compared.", "Without a U, r²SCAN can turn an insulating oxide or halide with moments into a metal.", "The calculation leaves out spin–orbit coupling, which is strong on Ru, and can change or remove the moments, and with them the order and any gap.", "r²SCAN can give a metal moments that are too large, or that the real one lacks, and can choose the wrong order."], "caution": "Some of these results are doubtful; see the notes after them.", "values": {"formation_energy_eV_per_atom": -2.066, "energy_above_hull_meV_per_atom": 12, "cohesive_energy_eV_per_atom": 4.95, "band_gap_eV": 0.0, "states_at_fermi_level_per_eV_per_atom": 0.65, "unenhanced_sommerfeld_coefficient_mJ_per_K2_per_mol_of_atoms": 1.52, "density_g_per_cm3": 6.79, "volume_Å3_per_atom": 13.13, "magnetic_order": "ferromagnetic", "kind_of_order_is_decided_in_this_method": true, "net_moment_μB_per_formula_unit": 2.0, "dimensions_of_bonding": 3, "is_polar": false, "nearest_neighbours_Å": {"Ru–O": 1.93, "Zn–O": 2.11, "Ba–O": 2.85}, "neighbours": {"Ba": "12 O at 2.85 Å [BaO₁₂ cuboctahedron]", "Zn": "6 O at 2.11 Å [ZnO₆ octahedron]", "Ru": "6 O at 1.93 Å [RuO₆ octahedron]", "O": "1 Ru at 1.93 Å, 1 Zn at 2.11 Å (Ru–O–Zn 180°) and 4 Ba at 2.85 Å"}, "shortest_distances_of_other_pairs_Å": {"Ba–Zn": 3.49, "Ba–Ru": 3.49}, "lowest_mixture_of_other_formulas": [{"formula": "Ba3ZnRu2O9", "space_group": "P6_3/mmc", "share_of_atoms": 0.75, "formation_energy_eV_per_atom": -2.135, "structure_is_from": "the Materials Project"}, {"formula": "BaO2", "space_group": "I4/mmm", "share_of_atoms": 0.15, "formation_energy_eV_per_atom": -2.087, "structure_is_from": "the Materials Project"}, {"formula": "ZnO", "space_group": "P6_3mc", "share_of_atoms": 0.1, "formation_energy_eV_per_atom": -1.636, "structure_is_from": "the Materials Project"}], "energy_above_that_mixture_meV_per_atom": 12}, "structure": {"cell": {"a": 8.068}, "sites": [["Ba", "8c", 0.25, 0.25, 0.25], ["Zn", "4a", 0, 0, 0], ["Ru", "4b", 0.5, 0.5, 0.5], ["O", "24e", 0.261, 0, 0]], "relaxed_in": "r²SCAN", "before_relaxation": {"source": "a calculated one from the Alexandria database", "space_group": "Fm-3m", "cell": {"a": 8.184}, "sites": [["Ba", "8c", 0.25, 0.25, 0.25], ["Zn", "4a", 0, 0, 0], ["Ru", "4b", 0.5, 0.5, 0.5], ["O", "24e", 0.2608, 0, 0]]}}, "notes_on_the_results": {"notes": ["Through its 12 O, Ba shares faces with 6 Ba, 4 Zn and 4 Ru, and corners with 12 Ba. Through its 6 O, Zn shares faces with 8 Ba, and corners with 6 Ru. Through its 6 O, Ru shares faces with 8 Ba, and corners with 6 Zn.", "The relaxed crystal is itself among the listed phases, one from Alexandria.", "The Ru ions lie on a symmetry axis and, by a rough count from the net moment, may have their d level partly filled. Uniform strains that split it led to no clearly lower state, but no run started from a Jahn–Teller distortion that alternates from ion to ion. So r²SCAN could have missed a gap that needs such a distortion, or an order of the orbitals or charges."]}, "run_times": {"relaxation_and_ground_state": ["The learned potential PET-MAD, first guess at the structure, which DFT may not use (10 atoms): 16 s on 4 vCPUs (AMD EPYC).", "r²SCAN single point, 13 runs: from 8 s (10 atoms, 6×6×6 k-mesh, light settings) to 23 s (20 atoms, 108 k-points, spin-polarised, light settings) on 4 vCPUs (AMD EPYC), summing to 2.9 min.", "r²SCAN single point, 2 runs (spin-polarised): 15 s (20 atoms, 432 k-points) and 19 s (40 atoms, 64 k-points, light settings) on 16 vCPUs (AMD EPYC).", "r²SCAN relaxation, 2 runs (spin-polarised, 5 steps): 8 s (10 atoms, 7×7×7 k-mesh) and 18 s (20 atoms, 196 k-points) on 16 vCPUs (AMD EPYC).", "r²SCAN single point with band energies (10 atoms, 864 k-points, bands at 72 k-points, spin-polarised): 16 s on 16 vCPUs (AMD EPYC).", "r²SCAN single point with band energies (10 atoms, 864 k-points, bands at 5 k-points, spin-polarised): 20 s on 4 vCPUs (AMD EPYC).", "Together these used 34 vCPU-minutes."]}}